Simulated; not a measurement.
{"formula": "HIO3", "space_group": "P2_12_12_1", "property": "surface energy and band edges", "of": {"face": "(0 0 1)", "termination": "O, with I at 0.62 Å beneath it as cut"}, "method": {"name": "r²SCAN+rVV10 on a slab, with HSE06 for the band edges that are marked so", "program": "dft", "known_error": "In our tests on ten faces, ionisation energies were on average 0.4 eV off in HSE06 and 0.8 in r²SCAN, and up to 1.1 and 1.7 too low (MgO), and seven faces' affinities 0.3 and 0.4 eV off on average, and up to 0.9 and 1.2; the surface energy is untested."}, "notes": ["Layers, chains or molecules can stay where the learned potential left them, with forces under the limit, so the outer atoms' moves are unsure.", "The cut parts a slightly buckled plane of atoms, and a face that ends in the whole plane can have very different values.", "The cut breaks 6.3 I–O (1.83 Å) bonds per nm², for the two new faces together.", "The slab is bare and stoichiometric. A learned potential (PET-OMat) chose its cut and starting positions, from which r²SCAN+rVV10 relaxed it, with its middle held. A reconstruction may have been missed.", "The remaining notes are on the crystal's structure and ground state.", "The gap in r²SCAN+rVV10 is typically 20 to 30% too narrow, by our tests.", "With spin–orbit coupling a gap in r²SCAN+rVV10 is usually too narrow, so it needn't be nearer the real one than the gap without."], "caution": "Some of these results are doubtful; see the notes after them.", "values": {"surface_energy_J_per_m2": 0.53, "ionisation_energy_eV": 7.97, "electron_affinity_eV": 4.38, "ionisation_energy_hse06_eV": 8.61, "electron_affinity_hse06_eV": 4.15, "gap_at_face_eV": 3.59, "tensile_surface_stress_averaged_over_directions_N_per_m": 0.6, "outer_atoms_move_out_from_slab_middle_A": {"O": 0.21}}, "structure": {"cell": {"a": 5.449, "b": 5.782, "c": 7.587}, "sites": [["H", "4a", 0.2411, 0.1755, 0.3678], ["I", "4a", 0.2102, 0.5916, 0.338], ["O", "4a", 0.0724, 0.9748, 0.2566], ["O", "4a", 0.1, 0.6657, 0.5538], ["O", "4a", 0.16, 0.6968, 0.9203]], "relaxed_in": "r²SCAN+rVV10", "starting_structure": "a measured one, of the deuterated compound, from the Crystallography Open Database", "slab": {"atoms": 60, "thickness_A": 22.8, "surface_cell": {"a": 5.45, "b": 5.78, "gamma": 90.0}}}, "ground_state": {"method": "r²SCAN+rVV10", "program": "dft", "energy_above_hull_meV_per_atom": 0, "magnetic_order": "none"}, "notes_on_the_results": {"notes": ["Relaxing forms new I–O bonds of 1.76 Å in place of severed ones.", "It moves I atoms by up to 1.1 Å, so the values are of a face that has rearranged, and may no longer end as it was cut.", "The values leave out spin–orbit coupling, which takes the crystal's gap from 3.59 to 3.40 eV, and can move both band edges.", "Another cut of this face gives 0.51 J/m².", "The remaining notes are on the crystal's structure and ground state.", "Its volume ends 5% smaller than in the measured structure from which it began. The calculation leaves out thermal and zero-point expansion."]}, "run_times": {"this_property": ["The learned potential PET-OMat, first guess at the structure, which DFT may not use (20 atoms): 11 s on 4 vCPUs (AMD EPYC).", "The learned potential PET-OMat, screening and relaxations of candidate slabs, 3 runs (at most 128 atoms): from 2.3 min (1 face) to 12 min (13 faces) on 16 vCPUs (AMD EPYC), summing to 17 min.", "r²SCAN+rVV10 relaxation in a fixed cell, 8 runs (cell with vacuum): from 16 s (40 atoms, 9 k-points, 8 steps) to 70 s (60 atoms, 9 k-points, 5 steps) on 16 vCPUs, summing to 5.7 min.", "r²SCAN+rVV10 single point, 11 runs (cell with vacuum): from 8 s (40 atoms, 9 k-points) to 45 s (60 atoms, 16 k-points) on 16 vCPUs, summing to 4.5 min.", "r²SCAN+rVV10 single point, 4 runs: from 18 s (20 atoms, 60 k-points) to 47 s (40 atoms, 6 k-points, cell with vacuum) on 4 vCPUs (Intel Xeon), summing to 2.0 min.", "r²SCAN+rVV10 single point with band energies, 4 runs (cell with vacuum): from 46 s (60 atoms, 16 k-points, bands at 28 k-points) to 2.1 min (100 atoms, 12 k-points, bands at 18 k-points) on 16 vCPUs, summing to 5.3 min.", "r²SCAN+rVV10 single point with band energies, 2 runs (20 atoms, bands at 1 k-point): 11 s (24 k-points) and 14 s (36 k-points) on 4 vCPUs (Intel Xeon).", "HSE06 single point with band energies (20 atoms, 24 k-points, bands at 2 k-points): 23 s on 16 vCPUs (Intel Xeon).", "HSE06 single point, 4 runs (cell with vacuum): from 67 s (40 atoms, 9 k-points) to 3.3 min (60 atoms, 6 k-points) on 16 vCPUs (Intel Xeon), summing to 6.9 min.", "Together these used 11 vCPU-hours.", "These runs were for 4 cuts of its faces together."]}}